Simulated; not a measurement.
{"formula": "Ta3Fe2Ru", "space_group": "P4/mmm", "property": "magnetocrystalline anisotropy and orbital moments", "method": {"name": "r²SCAN with spin–orbit coupling, in the projected form, by second variation, summed by tetrahedra", "program": "dft", "known_error": "On 20 ferromagnetic metals in our tests, given their measured structures and orders, it had the measured easy direction for 16 and the anisotropy constant within a factor of two for 10, but another order can reverse its sign. r²SCAN has no unique form for spins that can tilt. On 60 random magnets with small cells, in the DFT code but with smearing, older PAW data and coarser k-meshes, the spin–orbit part in its multicollinear form, which we trust less, differed from the projected form's by a median of 21%, and had the other sign for 6. In the projected form, second variation came within 10% of self-consistent runs for 56 of the 58 of those that had both."}, "notes": ["The anisotropy field is 2K/M, the magnetic hardness is √(K/μ₀M²), and the bound on the energy product is for a coercivity as large as that field.", "With so heavy an element, second variation can be a third off a self-consistent result.", "The anisotropy is for 0 K, and includes the dipolar energy. We haven't tested the orbital moments against measurements.", "An element's sites are numbered as they come in the structure.", "The remaining notes are on the crystal's structure and ground state.", "r²SCAN puts the magnetic metals Cr, Fe and Co too low in energy beside many of their compounds, so one that has been made can seem unstable, most of all where that element is among its competing phases.", "r²SCAN can give a metal moments that are too large, or that the real one lacks, and can choose the wrong order."], "values": {"anisotropy_constant_MJ_per_m3": 4.42, "anisotropy_energy_meV_per_magnetic_atom": 1.2, "easy_axis": "c", "direction_is_clear_of_the_k_point_error": true, "anisotropy_field_T": 33, "magnetic_hardness_parameter": 6.91, "bound_on_the_energy_product_kJ_per_m3": 23, "spin_magnetisation_T": 0.34, "orbital_moments_μB": {"spins along c": {"Ta1": 0.008, "Ta2": 0.005, "Fe": 0.057, "Ru": -0.007}, "spins along a": {"Ta1": 0.007, "Ta2": 0.0, "Fe": 0.053, "Ru": 0.005}}}, "structure": {"cell": {"a": 3.087, "c": 9.356}, "sites": [["Ta", "1a", 0, 0, 0], ["Ta", "2g", 0, 0, 0.324], ["Fe", "2h", 0.5, 0.5, 0.1679], ["Ru", "1d", 0.5, 0.5, 0.5]], "relaxed_in": "r²SCAN", "starting_structure": "a calculated one from the Alexandria database"}, "ground_state": {"method": "r²SCAN", "program": "dft", "energy_above_hull_meV_per_atom": 26, "magnetic_order": "ferromagnetic"}, "notes_on_the_results": {"notes": ["Spin–orbit coupling is added to the collinear state by second variation. In r²SCAN the spin moments within atomic spheres are Ta1 −0.22, Ta2 −0.14, Fe 1.79 μB.", "The easy axis is c. Spins at right angles to it, along a, cost 1.23 meV per magnetic atom more, so K = 4.42 MJ/m³, to within about 0.24 from the k-points and how they are summed.", "In meV per magnetic atom, the energy along a less that along c is made of +1.24 from spin–orbit coupling in second variation with smearing, +0.00 from removing the smearing and −0.01 from the dipolar fields between the atoms (without a sample's shape). Half the change in each element's spin–orbit energy is Ta +1.29, Fe −0.04, Ru −0.05. That splits what two elements cause together equally between them, and would add up to the first part if second order were exact.", "Orbital moments are means over a site's atoms, projected on orthogonalised (Löwdin) atomic orbitals, in second variation, and positive where parallel to the atom's spin.", "The dipolar part is summed over the spin density of the run without spin–orbit coupling. It leaves out each atom's field on itself, taking an atom to be all the points that lie nearest to it.", "In its projected form, r²SCAN sees the spin density only along the direction that is being tested, so a tilt of the spins away from that direction has no exchange field.", "The finest k-mesh has 3,456 points. The directions' energies are summed on it by tetrahedra, which have no smearing but converge more slowly with the k-mesh. The density, the spin and orbital moments and the elements' shares have a Gaussian smearing of 0.1 eV. The PAW data and the cutoff, of 561 eV, are the defaults of the DFT code."]}, "run_times": {"this_property": ["r²SCAN single point (6 atoms, 432 k-points, spin-polarised): 34 s on 4 vCPUs (Intel Xeon).", "NumPy and SciPy, dipolar sum over the spin density: 5 s on 4 vCPUs (Intel Xeon).", "r²SCAN single point with force-theorem magnetic anisotropy, continued from the converged state (6 atoms, 432 k-points, 3,456-point k-mesh for the non-self-consistent bands, spin-polarised): 5.3 min on 4 vCPUs (Intel Xeon).", "Together these used 24 vCPU-minutes."]}}